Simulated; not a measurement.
{"formula": "Cd(OH)2", "space_group": "P-3m1", "property": "relaxed structure and formation energy", "method": {"name": "r²SCAN+rVV10", "program": "dft", "known_error": "On layered crystals in our tests, it missed measured formation enthalpies by 0.08 eV per atom and volumes by 1.9% on average. Its competing phases and elements may have used one too. Put on one zero, their energies agreed within 0.13 meV per atom in nine of ten, but about one magnetic run in fifty ended in another state."}, "notes": ["A learned potential took the relaxation's first steps, and DFT finished it. No distortion of lower symmetry was looked for, except any that an order of spins or orbitals brings, so the crystal may be unstable against one.", "The hull is built from a list of measured and predicted phases of these elements, in the same method. Most of those were relaxed by a learned potential and then loosely by DFT, which in a few left the potential's cell as it was.", "The formation energy leaves out zero-point energy, which matters with so much hydrogen.", "The formation energy is relative to hcp Cd, O₂ molecules and H₂ molecules.", "The gap of an oxide of Zn, Cd, In or tetravalent Sn in r²SCAN+rVV10 is often half the real one."], "caution": "Some of these results are doubtful; see the notes after them.", "structure": {"cell": {"a": 3.502, "c": 4.568}, "sites": [["Cd", "1a", 0, 0, 0], ["O", "2d", "1/3", "2/3", 0.2418], ["H", "2d", "1/3", "2/3", 0.4532]], "relaxed_in": "r²SCAN+rVV10", "before_relaxation": {"source": "a calculated one from the Materials Project", "space_group": "P-3m1", "cell": {"a": 3.516, "c": 4.643}, "sites": [["Cd", "1a", 0, 0, 0], ["O", "2d", "1/3", "2/3", 0.2406], ["H", "2d", "1/3", "2/3", 0.449]]}}, "values": {"formation_energy_eV_per_atom": -1.187, "energy_above_hull_meV_per_atom": 0, "cohesive_energy_eV_per_atom": 3.53, "band_gap_eV": 2.24, "gap_is_direct": false, "least_direct_gap_eV": 2.62, "density_g_per_cm3": 5.01, "volume_Å3_per_atom": 9.7, "magnetic_order": "none", "dimensions_of_bonding": 2, "is_polar": false, "nearest_neighbours_Å": {"O–H": 0.97, "Cd–O": 2.3}, "neighbours": {"Cd": "6 O at 2.30 Å [CdO₆ octahedron, angles 81 to 99°]", "O": "1 H at 0.97 Å and 3 Cd at 2.30 Å", "H": "1 O at 0.97 Å, facing 3 O at 2.46 Å (O–H···O 125°)"}, "shortest_distances_of_other_pairs_Å": {"Cd–Cd": 3.5}, "lowest_mixture_of_other_formulas": [{"formula": "H2O", "space_group": "R-3", "share_of_atoms": 0.6, "formation_energy_eV_per_atom": -1.067, "structure_is_from": "the Materials Project"}, {"formula": "CdO", "space_group": "Fm-3m", "share_of_atoms": 0.4, "formation_energy_eV_per_atom": -1.313, "structure_is_from": "the Materials Project"}], "energy_above_that_mixture_meV_per_atom": -21}, "measured": ["Measured on Cd(OH)2 (P-3m1): band gap 4.45 eV (nanostructure, 40 nm, optical absorption).", "Measured: density 4.79 g/cm³ (trigonal, 288 K).", "Measured: density 4.81 g/cm³ (β, C6 type, directly measured density, not X-ray).", "Measured: density 4.79 g/cm³ (hexagonal).", "Measured: formation enthalpy -561 kJ/mol, or -1.16 eV/atom (hexagonal, 298 K).", "Measured: formation enthalpy -561.5 kJ/mol, or -1.164 eV/atom.", "Measured on CdH2O2 (Cm): volume 9.85 Å³/atom (diffraction)."], "notes_on_the_results": {"notes": ["Through its 6 O, Cd shares edges with 6 Cd.", "The strongest bonds, judged by their lengths, form layers, and the shortest contact between those is H–H at 2.07 Å. Between atoms other than H it is O–O at 3.11 Å.", "Another structure of this formula, one from the Materials Project in space group Cm, lies 3 meV per atom below the crystal, which counts as a tie, and has nearly the same volume.", "The relaxed crystal is itself among the listed phases, one from the Materials Project, and the Materials Project or the COD lists a sample in its space group.", "No moments survive from a start with parallel spins.", "The band gap is indirect, from M to Γ. The least direct gap lies at Γ."]}, "run_times": {"relaxation_and_ground_state": ["r²SCAN+rVV10 single point (5 atoms, 240 k-points, spin-polarised): 6 s on 4 vCPUs (AMD EPYC).", "r²SCAN+rVV10 relaxation, 2 runs (5 atoms): 7 s (240 k-points, 8 steps) and 7 s (864 k-points, 2 steps) on 4 vCPUs (AMD EPYC).", "r²SCAN+rVV10 single point with band energies, 2 runs (5 atoms, 240 k-points): 4 s (bands at 8 k-points) and 6 s (bands at 131 k-points) on 4 vCPUs (AMD EPYC).", "Together these used 2.0 vCPU-minutes."]}}